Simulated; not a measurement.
{"formula": "LiPa2PuS4", "space_group": "P2/m", "property": "Bader charges", "method": {"name": "r²SCAN, with Bader's analysis of the density", "program": "our DFT code", "known_error": "In our tests on over 100 crystals, our DFT code's and VASP's mean charges of an element differed by 0.01 e in the median, and by about 0.3 e at most, in perchlorates, where our DFT code's match a calculation with all the electrons."}, "notes": ["Sites are numbered by element in the order of the structure's list, and are given only where an element's atoms differ by 0.05 e or more.", "A Bader charge is not an oxidation state: in a salt it's usually smaller, and in an alloy it also counts how the atoms share the space.", "Our own script averages the atoms' charges, and gives any maximum of the density on a bond between two like atoms of a non-metal or metalloid to those atoms.", "Electrons between the atoms, as in an electride, count as an atom's unless the density has a maximum there.", "The values leave out spin–orbit coupling.", "The remaining notes are on the crystal's structure and ground state.", "Few compounds of Pa have been made, so a missing competing phase is likelier than usual.", "A partly filled 5f shell has several states in r²SCAN, and a calculation can end in one that is up to 0.1 eV per atom above the lowest, with another gap and another ranking of the magnetic orders. In our tests, r²SCAN's volumes for metals with moments on uranium, plutonium or americium ran from 6% too small to 15% too large.", "DFT can miss strong correlation in the 5f bands of protactinium and plutonium, so the real states at the Fermi level may be quite different.", "r²SCAN can give a metal moments that are too large, or that the real one lacks, and can choose the wrong order."], "caution": "The crystal's structure or ground state is in some doubt; see the notes after the results.", "values": {"mean_charges_e": {"Li": 0.91, "Pa": 1.7, "Pu": 1.52, "S": -1.46}, "charges_of_unlike_sites_e": {"Pa1": 1.75, "Pa2": 1.65}, "mean_basin_volumes_Å3": {"Li": 3.8, "Pa": 21.8, "Pu": 20.1, "S": 25.1}}, "structure": {"cell": {"a": 6.59, "b": 3.791, "c": 7.061, "beta": 107.92}, "sites": [["Li", "1a", 0, 0, 0], ["Pa", "1f", 0, 0.5, 0.5], ["Pa", "1g", 0.5, 0, 0.5], ["Pu", "1e", 0.5, 0.5, 0], ["S", "2m", 0.2432, 0, 0.7585], ["S", "2n", 0.2377, 0.5, 0.2387]], "relaxed_in": "r²SCAN", "starting_structure": "a calculated one from the Alexandria database"}, "ground_state": {"method": "r²SCAN", "program": "our DFT code", "energy_above_hull_meV_per_atom": 39, "magnetic_order": "ferrimagnetic"}, "notes_on_the_results": {"notes": ["The remaining notes are on the crystal's structure and ground state.", "The ground state's moments on protactinium and plutonium are the spins alone, without the orbital moments that spin–orbit coupling brings. The real moments on protactinium and plutonium, and their order, may be quite different, and in many such metals they vanish."]}, "run_times": {"this_property": ["Our DFT code, r²SCAN single point with Bader charges (8 atoms, 528 k-points, spin-polarised): 1.7 min on 16 vCPUs (Intel Xeon)."]}}